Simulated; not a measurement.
{"formula": "Sr2MoO4", "space_group": "Pbca", "property": "lattice thermal conductivity", "of": {"temperature_K": 300}, "method": {"name": "the phonons' Boltzmann equation with three-phonon, four-phonon and isotope scattering but none by spins, and wave-like tunnelling between branches, on forces from r²SCAN+U", "program": "The DFT code, phono3py 4.13 and FourPhonon 1.3, with our own scripts for the force constants", "known_error": "Our test against measurement left out runs that failed such a check."}, "notes": ["The crystal is taken as perfectly ordered, and any mixing of its elements on one kind of site, as in a solid solution, would usually lower the conductivity, and greatly if their masses differ widely.", "The forces are those of the antiferromagnetic state that was calculated, at 0 K. Heat that the spins carry is left out, and so is their scattering of phonons. That scattering would lower the lattice's part, above all where the spins are disordered. In our test at 300 K, MnF₂, MnO and MnTe, and NiO and Fe₂O₃ with a U, came out at 0.7 to 1.4 times their measured conductivities, but Cr₂O₃ at 3.4 times.", "An element's sites are numbered in the order in which the structure lists them.", "Wavevectors q are in the reciprocal axes of the conventional cell.", "The remaining notes are on the crystal's structure and ground state.", "The crystal's structure is within 0.1 Å of space group Cmce.", "The gap in r²SCAN+U may be too narrow, but a U on Mo or W can also open a gap in a crystal that is really a metal.", "r²SCAN+U can choose the wrong magnetic order, or give one to a crystal that really has none."], "caution": "Some of these results are doubtful; see the notes after them.", "values": {"conductivity_W_per_m_K": null}, "structure": {"cell": {"a": 5.646, "b": 12.471, "c": 5.756}, "sites": [["Sr", "8c", -0.0004, 0.1442, 0.4887], ["Mo", "4a", 0, 0, 0], ["O", "8c", -0.0011, 0.6621, 0.4638], ["O", "8c", 0.2452, 0.5112, 0.7448]], "relaxed_in": "r²SCAN+U (U = 2.7 eV on Mo)", "starting_structure": "a calculated one from the Alexandria database"}, "ground_state": {"method": "r²SCAN+U", "program": "dft", "energy_above_hull_meV_per_atom": 0, "magnetic_order": "antiferromagnetic"}, "notes_on_the_results": {"notes": ["Those differ slightly, which adds to the error of any difference between the runs, and can by itself fail a check.", "The conductivity isn't settled, since the fitted force constants miss the cubic forces by 33.6%, where the limit is 25%. That is a failure of the fit, which in a magnet or a metal can come of the electrons changing their state as the atoms move.", "The solution itself came to 2.93 W/(m K), as a mean over directions. That and the figures below may be far off, and count as no values. The force constants were fitted to the forces in 50 randomly displaced supercells, with Born charges found by perturbation theory with PBEsol+U, on the crystal as relaxed in that, with a U of 4.38 eV on Mo.", "By direction, the solution came to 3.14 W/(m K) along a, 2.63 along b and 3.01 along c.", "The heat capacity is 2.38 MJ/(m³ K). In displacements as large as classical thermal motion's, the cubic forces are 16% of the harmonic ones. The strongest bonds set that figure, which says little of a loosely held atom. Over all the modes, most of which carry little heat, the phonons' widths are on average 3.7% of their frequencies. Four-phonon collisions make 12% of the scattering of those that carry the heat.", "Half of the heat is carried by phonons below 65 cm⁻¹, and nine tenths below 326, in a spectrum that reaches 807 and whose widest gap runs from 418 to 469. Half is carried by free paths of over 15 nm, in modes that hold 0.88% of the heat capacity. Half is carried by phonons that are faster than 2.9 km/s, and half by those that live longer than 4.0 ps. These medians follow whichever modes still carry the heat, so more scattering can raise them.", "By frequency, in steps of 50 cm⁻¹ from zero, the shares of the heat are 39, 27, 9, 6, 4, 2, 4, 2, 0 and 1%, with 5% above 500. By branch, counted from the lowest at each wavevector, the first 6 carry 18, 22, 10, 4, 4 and 2%, and the other 78 together 39%.", "These are the 8 modes with the largest shares of the heat on this mesh of 189 wavevectors, each with its number of equivalent wavevectors, its frequency, speed and lifetime, and their joint share: branch 3 at q = (1/9, 0, 0), ×2, 40 cm⁻¹, 5.8 km/s, 18 ps, 3.9%; branch 2 at q = (0, 0, 1/7), ×2, 30 cm⁻¹, 3.4 km/s, 31 ps, 3.2%; branch 2 at q = (0, 1/3, 1/7), ×4, 41 cm⁻¹, 3.3 km/s, 16 ps, 2.8%; branch 2 at q = (1/9, 0, 1/7), ×4, 32 cm⁻¹, 3.1 km/s, 20 ps, 2.7%; branch 1 at q = (0, 0, 1/7), ×2, 25 cm⁻¹, 2.9 km/s, 34 ps, 2.6%; branch 3 at q = (0, 0, 1/7), ×2, 45 cm⁻¹, 4.7 km/s, 12 ps, 2.5%; branch 1 at q = (1/9, 0, 0), ×2, 20 cm⁻¹, 3.0 km/s, 41 ps, 2.4%; branch 1 at q = (0, 1/3, 0), ×2, 27 cm⁻¹, 3.0 km/s, 26 ps, 2.4%. The modes nearest Γ also stand for the longer waves that the mesh misses, so their shares, and those of the lowest frequencies, depend on the mesh.", "It would be 16% higher without four-phonon scattering, 1% higher with one isotope of each element, and the same by relaxation times, which treat every collision as resisting the flow. Tunnelling between modes gives 18% of it, or 0.54 W/(m K), which is left out of the shares of the heat above. Our own correction for the longest sound waves, which phono3py's mesh samples poorly, gives 13% of the conductivity. In grains of 100 nm, whose walls scatter every phonon, it is 2.42 W/(m K), or 83% as much. That includes 0.54 W/(m K) of tunnelling, which was calculated again with the walls' scattering added to the modes' widths. Of the heat in those grains, tunnelling aside, half is carried below 81 cm⁻¹ and nine tenths below 348, and the lowest three branches carry 41%. With tunnelling, the conductivity within such a grain is 2.56 W/(m K) along a, 2.25 along b and 2.46 along c. Tunnelling isn't calculated again for the mean values without four-phonon scattering and with one isotope of each element, but is held at 0.54 W/(m K).", "By the fitted force constants, the lowest optical mode at Γ is 55 cm⁻¹, with 68% of its kinetic energy on O (47% on O1 and 21% on O2) and 32% on Sr; and the lowest mode of the waves that double the cell, at q = (0, 1/2, 0), is 40 cm⁻¹, moving the atoms mostly along a, with 56% of its kinetic energy on Sr, 27% on Mo and 17% on O (10% on O2). A mode can be low because its atoms are heavy, so these shares needn't show which atom is held most loosely.", "Its harmonic spectrum, by frozen waves, leaves it unsettled whether any mode is imaginary. The lowest came out at 2i cm⁻¹ at Γ.", "The remaining notes are on the crystal's structure and ground state.", "Against the structure on which the magnetic orders were first compared, the lowest one's relaxation strains the crystal by up to 1.9% and shifts atoms by up to 0.06 Å."]}, "run_times": {"this_property": ["Drawing of randomly displaced supercells: 3 s on 4 vCPUs (AMD EPYC).", "r²SCAN+U single point, with its SCF unconverged, 4 runs (140 atoms, spin-polarised): from 50 min (6 k-points) to 72 min (8 k-points) on 16 vCPUs (AMD EPYC), summing to 4.0 h.", "r²SCAN+U single point, 4 runs (140 atoms, spin-polarised): from 30 min (6 k-points) to 83 min (8 k-points) on 32 vCPUs, summing to 3.9 h.", "r²SCAN+U single point, 50 runs (spin-polarised): from 69 s (84 atoms, 2×2×2 k-mesh) to 25 min (140 atoms, 16 k-points) on 16 vCPUs (AMD EPYC), summing to 5.5 h.", "PBEsol+U single point, 2 runs (28 atoms, 24 k-points, spin-polarised): 25 to 31 s each on 4 vCPUs (AMD EPYC).", "PBEsol+U search for the lowest filling of the orbitals (28 atoms, 8 k-points, spin-polarised, light settings): 2.8 min on 4 vCPUs (AMD EPYC).", "PBEsol+U relaxation, 2 runs (28 atoms, spin-polarised): 30 s (100 k-points, 2 steps) and 31 s (24 k-points, 9 steps) on 16 vCPUs (AMD EPYC).", "PBEsol+U single point with band energies, 4 runs (28 atoms, 100 k-points, spin-polarised): from 24 s (bands at 10 k-points) to 45 s (bands at 77 k-points) on 16 vCPUs (AMD EPYC), summing to 2.2 min.", "PBEsol+U DFPT permittivity and Born charges with their ground state (28 atoms, 60 k-points, further k-points of its own for the field's response, spin-polarised): 2.8 min on 16 vCPUs (AMD EPYC).", "phono3py and FourPhonon, phonon Boltzmann transport with three-phonon scattering and randomly sampled four-phonon processes, after a fit of force constants to given forces (28 atoms, 189 three-phonon q-points): 19 min on 16 vCPUs (AMD EPYC).", "Together these used 285 vCPU-hours."]}}